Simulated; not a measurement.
{"material": "amorphous Si₅₈Li₂₂B₂₀ oxide", "family": "silicate glasses and oxynitrides", "design": {"base": "Si", "second": "B", "second_percent": 20, "third": "Li", "third_percent": 22, "fourth": null, "fourth_percent": 0, "nitrogen": 0}, "nominal_atomic_percent": {"B": 7.78, "Li": 8.56, "O": 61.09, "Si": 22.57}, "method": "The learned potential PET-MAD-S 1.6 cooled 6 melts of about 98 atoms (starting temperature 4100 to 4400 K) at 110 to 120 K/ps, with its pressure corrected to DFT's, to 45% of their starting temperature, and then to 300 K in a few ps. r²SCAN+rVV10 then relaxed each glass's atoms and volume at 0 K. Springs kept the hot anions from pairing. So fast a quench leaves more disorder than a real glass has, and the composition may really crystallise or unmix. VASP then calculated the cells in r²SCAN+rVV10 at one k-point, without spin. A cell counts as relaxed if no force is over 0.15 eV/Å. A learned potential proposes how the ions follow a strain or a field, and directions in which it slides are pinned. That can leave one cell's modulus a fifth too high. The moduli are Voigt's averages, an upper bound. Neighbours are counted within 1.32 times the cation's usual distance to its three nearest anions, and their means are over the cations. The mean bond length averages each kind of bond's median. The formation energy is from the elements' crystals and molecules, whose runs had their own cutoff and k-meshes, with no correction. The electrons' responses are plain r²SCAN's. The spectrum is of independent electrons on a finer mesh, with the empty bands raised by HSE06's shift. Tauc's line is fitted where α is 30,000 to 200,000 per cm, and no gap is given where it ends well below the cells' lowest transitions. The index is at 633 nm, from ε∞ in a finite field, with that spectrum's dispersion.", "check_against_measurements": {"summary": "Against measurements on dense films and bulk glasses of oxides and oxynitrides, this method's mean error, and its root-mean-square error in a change, were: density 1% low and 5% (45 cases); Young's modulus 18% low and 21% (29 cases); index 1% high and 3% (34 cases); dielectric constant κ 3% low and 37% (76 cases); Tauc gap 13% low and 23% (31 cases, and 1 with no value). Over amorphous materials of all sorts, they were 1% high and 2% for 50 bond lengths, and 1% high and 13% for 53 coordination numbers. No formation energy or thermal conductivity was compared.", "properties": {"density": {"bar": "met", "least_change_taken_as_resolved": "12%"}, "Young's modulus": {"bar": "missed, with an error in a change of 21% (23% among films), against a bar of 11% and 64% for predicting no change", "least_change_taken_as_resolved": "26%"}, "refractive index": {"bar": "missed, with an error in a change of 4.1% among films, against a bar of 3.5% and 19% for predicting no change", "least_change_taken_as_resolved": "7%"}, "dielectric constant κ": {"bar": "missed, with an error in a change of 37% (45% among films), against a bar of 15% and 90% for predicting no change", "least_change_taken_as_resolved": "57%"}, "Tauc gap": {"bar": "missed, with an error in a change of 23%, against a bar of 9% and 39% for predicting no change", "least_change_taken_as_resolved": "26%"}, "mean bond length": {"bar": "missed, with an error in a change of 2.7% among films, against a bar of 2% and 22% for predicting no change", "least_change_taken_as_resolved": "4%"}, "mean coordination number": {"bar": "missed, with an error in a change of 13% (15% among films), against a bar of 10% and 69% for predicting no change", "least_change_taken_as_resolved": "17%"}}}, "density_g_per_cm3": {"mean": 2.266, "standard_error": 0.05, "cells": 6}, "youngs_modulus_gpa": {"mean": 62.682, "standard_error": 5.474, "cells": 6}, "refractive_index": {"mean": 1.491, "standard_error": 0.008, "cells": 4}, "static_dielectric_constant": {"mean": 4.698, "standard_error": 0.08, "cells": 4}, "tauc_gap_ev": {"mean": 7.236, "standard_error": 0.132, "cells": 4}, "mean_coordination": {"mean": 3.795, "standard_error": 0.03, "cells": 6}, "mean_bond_length_angstrom": {"mean": 1.668, "standard_error": 0.005, "cells": 6}, "formation_energy_ev_per_atom": {"mean": -2.804, "standard_error": 0.005, "cells": 6}, "reuss_lower_bound_on_youngs_modulus_gpa": 53.344, "neighbours": {"B": {"O": {"number": 3.13, "median_distance_angstrom": 1.376}}, "Li": {"O": {"number": 3.8, "median_distance_angstrom": 2.014}}, "O": {"B": {"number": 0.4, "median_distance_angstrom": 1.376}, "Li": {"number": 0.528, "median_distance_angstrom": 2.014}, "Si": {"number": 1.486, "median_distance_angstrom": 1.623}}, "Si": {"O": {"number": 4.023, "median_distance_angstrom": 1.623}}}, "spectrum": {"note": "Near and below the gap it includes the defect states that so fast a quench leaves.", "photon_energy_ev": [6.2, 6.7, 7.2, 7.7, 8.2, 8.7, 9.2, 9.7, 10.2], "epsilon_2": [0.005, 0.024, 0.048, 0.09, 0.171, 0.312, 0.582, 0.946, 1.377]}, "notes_on_the_results": {"remarks": ["HSE06's highest filled and lowest empty levels at Γ, which may be a defect's, lie 5.89, 5.70, 5.94, 5.95 eV apart in the cells. It puts the six levels on each side of the gap 1.10 eV further apart, on average, than r²SCAN does.", "Tauc's line is fitted to the cells' mean r²SCAN spectrum of independent electrons, raised by that much, where α is 30,000 to 200,000 cm⁻¹. α first reaches 10,000 cm⁻¹ at 7.05 eV and 100,000 cm⁻¹ at 8.90 eV.", "The cells' own indices are 1.497, 1.505, 1.469, 1.490, and those cells' mean density is 2.209 g/cm³."]}, "run_times": ["melt and quench on the learned potential PET-MAD-S 1.6 (with VASP's single points, to correct its pressure), 6 runs (97 to 100 atoms): 3,934 to 5,098 s each on 4 vCPUs (Intel Xeon).", "r²SCAN+rVV10 relaxation in VASP, 6 runs (97 to 100 atoms): 182 to 364 s each on 16 vCPUs (AMD EPYC).", "r²SCAN response to a field in VASP, 4 runs (98 to 100 atoms): 695 to 961 s each on 16 vCPUs (AMD EPYC, Intel Xeon).", "r²SCAN response to a field in VASP (again, by damped steps, as the Born charges had missed their sum rule), 2 runs (98 atoms): 816 to 888 s each on 16 vCPUs (AMD EPYC, Intel Xeon).", "r²SCAN+rVV10 force constants in VASP, 4 runs (98 to 100 atoms): 299 to 426 s each on 16 vCPUs (AMD EPYC, Intel Xeon).", "r²SCAN+rVV10 elastic constants in VASP, 6 runs (97 to 100 atoms): 494 to 653 s each on 16 vCPUs (AMD EPYC, Intel Xeon).", "HSE06 levels in VASP, 4 runs (98 to 100 atoms): 50 to 108 s each on 16 vCPUs (AMD EPYC, Intel Xeon).", "r²SCAN optical spectrum in VASP, 4 runs (98 to 100 atoms): 212 to 631 s each on 16 vCPUs (AMD EPYC, Intel Xeon)."]}